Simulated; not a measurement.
{"formula": "FeNi2", "space_group": "Cm", "property": "magnetic ground state among collinear orders", "method": {"name": "r²SCAN", "program": "dft", "known_error": "On metals of V to Ni other than oxides and halides in our tests, it told rightly whether a magnet has a net moment or is an antiferromagnet in 82 of 96, made strong magnets' net moments 14% too large on average, and gave moments to 13 of 22 that have no magnetic order. Its competing phases and elements may have used any of our builds. Put on one zero, their energies agreed within 0.13 meV per atom in nine of ten, but about one magnetic run in fifty ended in another state."}, "notes": ["The moments are spins alone, and a site's is that within a sphere whose radius is about 0.4 of its atom's shortest bond.", "A label such as Fe1 counts that element's sites, in the structure's order.", "Moments that are too large can reverse the polarisation's sign, as they do in iron.", "r²SCAN puts the magnetic metals Cr, Fe and Co too low in energy beside many of their compounds, so one that has been made can seem unstable, most of all where that element is among its competing phases.", "In our tests r²SCAN made most magnetic metals' net moments too large, a few by over half. A weak moment can be several times too large, and even a large one may not be real."], "caution": "Some of these results are doubtful; see the notes after them.", "values": {"magnetic_order": "ferromagnetic", "kind_of_order_is_decided_in_this_method": true, "net_moment_μB_per_formula_unit": 4.3, "magnetisation_T": 1.52, "site_moments_μB": {"Fe1": 2.97, "Fe2": 2.99, "Ni1": 0.8, "Ni2": 0.78, "Ni3": 0.78, "Ni4": 0.79}, "spin_polarisation_at_fermi_level_percent": -66, "list_of_orders": [{"order": "parallel spins", "energy_meV_per_magnetic_atom": 0}, {"order": "spins opposed in none of the Fe1–Fe2 pairs at 2.51 Å, none at 4.05 Å and all at 4.24 Å", "energy_meV_per_magnetic_atom": 53}, {"order": "spins opposed in none of the Fe1–Fe2 pairs at 2.51 Å, all at 4.05 Å and all at 4.24 Å", "energy_meV_per_magnetic_atom": 69}, {"order": "spins opposed in none of the Fe1–Fe2 pairs at 2.51 Å, all at 4.05 Å and none at 4.24 Å", "energy_meV_per_magnetic_atom": 77}, {"order": "spins opposed in all of the Fe1–Fe2 pairs at 2.51 Å, all at 4.05 Å and none at 4.24 Å", "energy_meV_per_magnetic_atom": 98}]}, "measured": ["Measured on FeNi2 (alloy, Fm-3m): saturation moment per atom 1.444 μB (2 K, SQUID)."], "structure": {"cell": {"a": 9.204, "b": 2.528, "c": 5.884, "beta": 105.88}, "sites": [["Fe", "2a", 0, 0, 0], ["Fe", "2a", 0.3295, 0, 0.6635], ["Ni", "2a", 0.0487, 0, 0.6022], ["Ni", "2a", 0.3825, 0, 0.2698], ["Ni", "2a", 0.6633, 0, 0.332], ["Ni", "2a", 0.7191, 0, 0.9377]], "relaxed_in": "r²SCAN", "starting_structure": "a calculated one from the Alexandria database"}, "ground_state": {"method": "r²SCAN", "program": "dft", "energy_above_hull_meV_per_atom": 92}, "notes_on_the_results": {"notes": ["By their coarse meshes of k-points, the list's energies can be several meV off.", "The polarisation is averaged over about 0.1 eV, and is negative since it favours the minority spin.", "Another structure of this formula, one from Alexandria in space group I4_1/amd, lies 76 meV per atom below the crystal.", "This is the lowest state found from 15 collinear starts. The list's distances and energies, per Fe or Ni atom, are from rougher runs with fewer k-points, on the structure relaxed from parallel spins. With the two compared states relaxed and with the full k-points, the best other state lies 52 meV per Fe or Ni atom higher. The list leaves out further states, from +84 up."]}}